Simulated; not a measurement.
{"material": "amorphous SiO₂/largely crystalline HfO₂ with an oxide layer of 75% Tc and 25% Zr", "family": "dipole layers between amorphous silica and largely crystalline hafnia", "design": {"dopant": "Tc", "codopant": "Zr", "share": 25}, "added_cations_1e14_per_cm2": {"Tc": 5.44, "Zr": 1.81}, "method": "Learned potentials made this structure. NEP89 quenched the two films, and PET-MAD relaxed them, and then, with every mass set to 25 u, melted the middle of the stack at 5000 K, held it at 3200 K for 4.5 ps, cooled it to 1400 K in 9 ps and then to 100 K, and relaxed it. r²SCAN at 500 eV (PAW, Γ point, dipole correction) then relaxed it for up to 12 steps, towards 0.12 eV/Å. Atoms tagged 0 stayed where the potentials put them, and those tagged 2 moved as one body. The undoped stacks' and crystalline oxides' values were calculated beforehand in the DFT code, with the same PAW files. A threshold shift is the vacuum step of a blank, which is the same stack with a layer of HfO₂, less this stack's. In trials with Tc alone, no chain of bonds joined the silica to the hafnia in 8 of 11 cells. The shift of such a cell is that of two separate faces with the oxide between them, and not of a bonded gate stack.", "check_against_measurements": "This method missed its check: for six elements, differences between mean shifts were 0.32 V off, where 0.25 was allowed and predicting no change gives 0.44. That supports a large change's direction, and not its size. The other quantities are unchecked. No measured shift was compared for Tc. No measured shift was compared for Zr.", "limits": "There is no silicon channel, gate metal or fixed charge, and the layer was put at the interface by hand. The potentials have no explicit long-range electrostatics. PET-MAD's energies favour large dipoles more than r²SCAN's do, so it probably exaggerates differences between layers. The slab's free faces can set its gap. The melt's height is fixed by an assumed volume for each oxide, which the added thickness mostly repeats.", "note": "This is one small glass. Its step scatters from glass to glass by 0.6 to 1.2 V, depending on the layer, so only the mean of many is a prediction. A state's shares are as the DFT code divides it among the atoms, and another division would give other shares.", "zero_of_the_shifts": "The blank only adds HfO₂ to HfO₂, which should shift nothing, yet its vacuum step lies 0.26 ± 0.05 V from that of the stack with no layer, for an unknown cause. So the zero of these shifts is unsure by about that much, and those from the blank were mostly more negative than the measured ones. This layer's mean shift is negative from the blank and positive from the stack with no layer, so the calculation doesn't show which way it moves a threshold.", "r2SCAN": {"vacuum_step_hafnia_less_silica_eV": -0.338, "slab_gap_eV": 0.864, "highest_filled_state_shares": {"Si": 0.0, "O": 0.95, "Hf": 0.04, "Zr": 0.0, "Tc": 0.0}, "lowest_empty_state_shares": {"Si": 0.0, "O": 0.47, "Hf": 0.03, "Zr": 0.0, "Tc": 0.5}, "threshold_shift_V": -1.135, "largest_force_left_eV_per_angstrom": 0.445, "dopants": {"Tc": {"effective_coordination_number": 3.94, "oxygen_bond_angstrom": 1.731, "share_of_its_oxygens_on_Si": 0.04, "share_of_its_oxygens_on_Hf": 0.54}, "Zr": {"effective_coordination_number": 4.62, "oxygen_bond_angstrom": 2.031, "share_of_its_oxygens_on_Si": 0.09, "share_of_its_oxygens_on_Hf": 0.91}}, "Si_O_Si_bridges": 46, "oxygens_on_one_Si": 4, "O_O_bonds": 0}, "structure_from_the_learned_potentials": {"cell_angstrom": [10.5, 10.5, 32.0], "elements": "Si Si O O O O O Si O O Si O O O Si O O O Si O O Si Si O O O O Si O O O O Si O Si O Si O Si O O O O O Si O Si Si Si O O Si Si O O O O O O Si O O O O O Si O Si Si O Si O O O O Hf O Hf Hf Hf O O O O O O Hf Hf Hf O O O Hf Hf Hf O O O O O Hf O O O O Hf Hf O O Hf O Hf O O O Hf Hf O O O Hf Hf O O Hf O Hf Hf O Hf O Hf O O O O O O O O O O O O Zr O Tc O O Tc O O O O Tc O O Tc O Zr O O Tc Tc O O O O O O O O O O O O O", "tags": "000111010100000011001001000110110001111011011111100000000101101100010110222122122112112112122112112122221111222212121212121111222122111111112222111111111111111111111111111111111", "positions_angstrom": [[7.484, 8.54, 6.405], [7.099, 0.85, 6.394], [1.597, 6.34, 6.063], [5.483, 0.242, 12.077], [5.043, 4.365, 12.375], [8.227, 0.494, 11.674], [4.735, 9.194, 9.072], [1.69, 9.222, 11.735], [6.748, 2.186, 5.527], [0.328, 10.107, 11.552], [2.865, 2.581, 6.53], [6.34, 3.605, 7.638], [8.898, 7.745, 6.452], [1.711, 3.65, 6.093], [1.023, 4.974, 6.704], [5.766, 0.5, 7.294], [3.004, 5.987, 12.674], [6.055, 7.434, 11.649], [5.43, 6.338, 6.169], [4.28, 2.982, 5.89], [6.487, 2.516, 11.216], [6.027, 9.98, 8.544], [9.657, 0.68, 8.224], [10.276, 2.848, 11.73], [5.428, 6.012, 7.784], [2.886, 7.628, 8.02], [1.308, 4.886, 8.307], [3.603, 4.544, 13.106], [1.371, 6.285, 10.577], [9.919, 5.189, 6.513], [6.633, 0.345, 9.731], [0.456, 5.249, 12.786], [6.574, 5.019, 8.421], [10.076, 2.051, 9.018], [5.82, 3.424, 6.097], [1.662, 3.116, 10.148], [6.708, 0.915, 11.227], [3.922, 1.522, 13.652], [1.499, 6.356, 12.193], [6.456, 7.503, 5.739], [3.502, 1.382, 10.762], [9.937, 4.604, 9.891], [7.07, 8.876, 7.953], [1.239, 7.903, 12.573], [5.61, 3.854, 10.942], [6.525, 4.845, 10.034], [0.673, 3.629, 12.842], [3.916, 0.736, 12.224], [9.304, 9.949, 11.0], [3.097, 2.569, 8.13], [2.08, 8.963, 5.934], [1.762, 10.338, 6.764], [2.645, 7.499, 6.415], [8.332, 1.097, 7.414], [2.472, 10.2, 8.208], [7.482, 9.965, 5.594], [10.321, 6.966, 8.463], [2.398, 8.786, 10.349], [4.007, 6.961, 5.726], [0.475, 5.76, 9.37], [2.836, 10.05, 12.523], [2.395, 1.121, 6.009], [9.402, 10.082, 9.385], [4.285, 3.696, 10.035], [0.201, 0.15, 7.093], [9.241, 6.435, 7.342], [7.943, 5.784, 8.033], [0.054, 3.109, 10.138], [3.154, 8.936, 8.942], [8.76, 8.449, 11.369], [3.123, 2.629, 9.742], [5.884, 4.93, 5.441], [5.674, 4.158, 24.542], [5.676, 7.659, 24.536], [8.202, 0.665, 24.737], [7.998, 9.443, 21.171], [8.199, 7.663, 24.734], [4.417, 0.658, 26.12], [2.397, 2.568, 14.872], [9.667, 4.161, 26.132], [2.947, 7.655, 24.727], [1.091, 5.806, 18.176], [1.714, 7.478, 20.977], [0.427, 0.671, 24.538], [5.774, 3.734, 17.328], [9.701, 9.117, 22.138], [4.419, 4.156, 26.125], [5.525, 4.472, 22.339], [2.721, 2.614, 20.679], [5.707, 2.41, 26.5], [3.31, 4.231, 19.388], [0.423, 4.159, 24.549], [9.668, 7.662, 26.121], [0.416, 0.649, 22.427], [0.203, 4.251, 22.476], [3.268, 2.404, 26.554], [4.267, 9.009, 21.984], [9.635, 5.907, 22.182], [0.459, 9.413, 26.483], [8.307, 6.32, 18.882], [1.836, 9.409, 25.015], [0.425, 7.657, 24.538], [2.951, 0.662, 24.729], [3.269, 9.406, 26.541], [6.774, 5.934, 22.954], [2.674, 9.3, 20.988], [5.024, 5.117, 18.795], [6.827, 2.704, 22.53], [8.518, 5.916, 26.553], [9.671, 0.662, 26.123], [5.678, 0.669, 24.54], [1.832, 2.409, 25.028], [7.289, 1.43, 18.098], [5.707, 9.41, 26.487], [4.401, 1.736, 20.223], [7.084, 5.911, 25.025], [4.363, 8.138, 17.891], [8.199, 4.162, 24.746], [1.435, 2.407, 22.846], [3.269, 5.911, 26.551], [5.72, 7.712, 22.387], [7.086, 9.413, 25.024], [8.191, 7.904, 16.745], [9.294, 0.761, 21.06], [5.389, 0.47, 19.135], [8.25, 3.231, 16.348], [4.416, 7.656, 26.115], [1.831, 5.906, 25.028], [8.52, 9.412, 26.552], [2.787, 5.68, 20.96], [0.458, 5.913, 26.499], [7.083, 2.412, 25.03], [3.829, 9.629, 19.289], [6.919, 0.713, 20.687], [1.645, 5.769, 22.907], [5.959, 4.643, 20.402], [1.231, 4.188, 20.792], [4.332, 6.178, 22.166], [7.013, 9.288, 22.91], [2.62, 0.83, 15.763], [8.52, 2.411, 26.559], [5.707, 5.91, 26.492], [0.459, 2.408, 26.502], [2.948, 4.158, 24.743], [4.521, 0.3, 15.566], [6.828, 7.888, 20.724], [8.033, 2.149, 21.275], [4.874, 1.106, 17.334], [7.126, 8.782, 13.762], [7.472, 7.72, 12.506], [3.656, 4.192, 14.671], [9.359, 2.635, 22.479], [8.585, 8.994, 19.175], [8.041, 6.275, 13.137], [2.003, 5.355, 16.843], [3.647, 3.782, 21.962], [2.36, 3.464, 12.673], [1.369, 10.16, 17.908], [3.612, 6.068, 17.036], [0.278, 7.462, 22.458], [6.37, 1.596, 15.32], [0.533, 2.899, 14.263], [7.644, 7.759, 18.315], [6.843, 2.449, 16.778], [2.388, 8.847, 17.255], [5.962, 6.755, 17.918], [6.125, 9.134, 18.406], [1.996, 3.592, 16.673], [1.985, 1.19, 18.398], [3.896, 6.753, 19.512], [8.179, 3.204, 20.023], [1.872, 0.716, 21.027], [4.7, 8.964, 16.039], [0.873, 9.462, 19.404], [1.585, 9.457, 22.863], [10.496, 10.38, 16.972], [1.269, 6.035, 15.503]]}, "structure_after_r2SCAN": {"cell_angstrom": [10.5, 10.5, 32.0], "elements": "Si Si O O O O O Si O O Si O O O Si O O O Si O O Si Si O O O O Si O O O O Si O Si O Si O Si O O O O O Si O Si Si Si O O Si Si O O O O O O Si O O O O O Si O Si Si O Si O O O O Hf O Hf Hf Hf O O O O O O Hf Hf Hf O O O Hf Hf Hf O O O O O Hf O O O O Hf Hf O O Hf O Hf O O O Hf Hf O O O Hf Hf O O Hf O Hf Hf O Hf O Hf O O O O O O O O O O O O Zr O Tc O O Tc O O O O Tc O O Tc O Zr O O Tc Tc O O O O O O O O O O O O O", "tags": "000111010100000011001001000110110001111011011111100000000101101100010110222122122112112112122112112122221111222212121212121111222122111111112222111111111111111111111111111111111", "positions_angstrom": [[7.484, 8.54, 6.405], [7.099, 0.85, 6.394], [1.597, 6.34, 6.063], [5.509, 0.217, 12.082], [5.132, 4.446, 12.328], [8.242, 0.426, 11.673], [4.735, 9.194, 9.072], [1.721, 9.249, 11.744], [6.748, 2.186, 5.527], [0.363, 10.134, 11.536], [2.865, 2.581, 6.53], [6.34, 3.605, 7.638], [8.898, 7.745, 6.452], [1.711, 3.65, 6.093], [1.023, 4.974, 6.704], [5.766, 0.5, 7.294], [3.075, 6.063, 12.606], [6.114, 7.584, 11.379], [5.43, 6.338, 6.169], [4.28, 2.982, 5.89], [6.522, 2.492, 11.226], [6.027, 9.98, 8.544], [9.657, 0.68, 8.224], [10.353, 2.867, 11.761], [5.428, 6.012, 7.784], [2.886, 7.628, 8.02], [1.308, 4.886, 8.307], [3.694, 4.636, 13.045], [1.37, 6.294, 10.575], [9.919, 5.189, 6.513], [6.64, 0.345, 9.726], [0.531, 5.279, 12.825], [6.574, 5.019, 8.421], [10.076, 2.051, 9.018], [5.82, 3.424, 6.097], [1.69, 3.102, 10.143], [6.733, 0.888, 11.231], [3.993, 1.628, 13.553], [1.542, 6.391, 12.188], [6.456, 7.503, 5.739], [3.54, 1.347, 10.709], [9.953, 4.592, 9.9], [7.07, 8.876, 7.953], [1.269, 7.933, 12.577], [5.664, 3.841, 10.932], [6.568, 4.829, 10.021], [0.768, 3.66, 12.856], [3.948, 0.752, 12.187], [9.35, 9.927, 10.986], [3.097, 2.569, 8.13], [2.08, 8.963, 5.934], [1.762, 10.338, 6.764], [2.645, 7.499, 6.415], [8.332, 1.097, 7.414], [2.472, 10.2, 8.208], [7.482, 9.965, 5.594], [10.321, 6.966, 8.463], [2.423, 8.794, 10.361], [4.007, 6.961, 5.726], [0.476, 5.758, 9.375], [2.858, 10.092, 12.525], [2.395, 1.121, 6.009], [9.41, 10.074, 9.374], [4.327, 3.666, 10.045], [0.201, 0.15, 7.093], [9.241, 6.435, 7.342], [7.943, 5.784, 8.033], [0.083, 3.101, 10.151], [3.154, 8.936, 8.942], [8.884, 8.383, 11.304], [3.151, 2.62, 9.735], [5.884, 4.93, 5.441], [6.275, 4.247, 24.31], [6.277, 7.748, 24.303], [8.803, 0.754, 24.504], [8.647, 9.605, 20.931], [8.8, 7.752, 24.501], [5.018, 0.747, 25.887], [2.563, 2.714, 14.905], [10.268, 4.25, 25.899], [3.548, 7.744, 24.494], [1.797, 6.158, 18.18], [2.419, 7.644, 20.713], [1.028, 0.76, 24.306], [6.349, 3.893, 17.01], [10.419, 9.276, 21.797], [5.02, 4.245, 25.892], [6.039, 4.606, 22.099], [3.403, 2.738, 20.105], [6.308, 2.499, 26.267], [3.955, 4.459, 18.955], [1.024, 4.248, 24.316], [10.269, 7.751, 25.888], [1.147, 0.664, 22.2], [0.953, 4.427, 22.198], [3.869, 2.493, 26.322], [4.98, 9.119, 21.802], [10.344, 6.081, 21.871], [1.06, 9.502, 26.25], [8.914, 6.499, 18.555], [2.437, 9.498, 24.783], [1.026, 7.746, 24.305], [3.552, 0.75, 24.496], [3.87, 9.495, 26.308], [7.385, 6.001, 22.706], [3.433, 9.438, 20.792], [5.73, 5.309, 18.506], [7.218, 2.716, 22.141], [9.119, 6.006, 26.32], [10.272, 0.751, 25.89], [6.279, 0.758, 24.308], [2.433, 2.498, 24.796], [7.894, 1.535, 17.56], [6.308, 9.498, 26.254], [5.196, 2.03, 19.821], [7.685, 6.0, 24.792], [4.997, 8.313, 17.664], [8.8, 4.251, 24.513], [1.754, 2.523, 22.662], [3.87, 6.0, 26.318], [6.425, 7.796, 22.139], [7.687, 9.502, 24.791], [8.836, 8.139, 16.45], [9.86, 1.059, 21.159], [6.099, 0.658, 18.803], [8.654, 3.362, 15.727], [5.017, 7.745, 25.882], [2.432, 5.995, 24.795], [9.121, 9.501, 26.319], [3.439, 5.816, 20.632], [1.059, 6.002, 26.266], [7.684, 2.501, 24.798], [4.535, 9.837, 19.072], [7.617, 0.796, 20.281], [2.319, 5.91, 22.643], [6.53, 4.834, 20.166], [1.899, 4.288, 20.469], [4.944, 6.32, 21.908], [7.699, 9.384, 22.669], [2.982, 1.021, 15.829], [9.121, 2.5, 26.326], [6.308, 5.999, 26.259], [1.06, 2.497, 26.269], [3.549, 4.246, 24.51], [4.881, 0.502, 15.362], [7.481, 8.061, 20.456], [8.539, 2.391, 20.991], [5.427, 1.332, 17.049], [7.284, 8.41, 13.698], [7.534, 7.556, 12.284], [3.818, 4.306, 14.608], [9.655, 3.402, 21.892], [9.248, 9.18, 18.914], [7.954, 5.971, 12.631], [2.531, 5.603, 16.776], [4.2, 3.919, 21.564], [2.451, 3.553, 12.646], [1.988, 10.52, 17.815], [4.164, 6.284, 16.768], [0.969, 7.608, 22.194], [6.662, 1.76, 14.886], [0.689, 2.928, 14.283], [8.299, 7.97, 18.02], [7.305, 2.583, 16.318], [2.909, 9.155, 17.182], [6.597, 6.945, 17.587], [6.778, 9.309, 18.062], [2.288, 3.838, 16.641], [2.623, 1.57, 18.4], [4.592, 6.937, 19.254], [8.519, 3.199, 19.539], [2.745, 0.899, 20.956], [5.126, 9.173, 15.808], [1.52, 9.842, 19.332], [2.283, 9.508, 22.64], [11.068, 10.761, 16.966], [1.701, 6.312, 15.507]]}, "run_times": ["melt and quench of 2 cells with the learned potential PET-MAD, 64 runs (177 atoms): 2,389 to 5,946 s each on 4 vCPUs (AMD EPYC, Intel Xeon).", "r²SCAN relaxation, 128 runs (177 atoms): 175 to 1,146 s each on 16 vCPUs (AMD EPYC, Intel Xeon).", "HSE06 single point, 2 runs (177 atoms): 829 to 1,433 s each on 16 vCPUs (AMD EPYC, Intel Xeon)."]}